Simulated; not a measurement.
{"formula": "Bi2MgTe4", "space_group": "R-3m", "property": "large polarons", "method": {"name": "r²SCAN+rVV10, by Fröhlich's model and Feynman's solution of it, from the band masses, the Born charges and the vibrations at Γ, with the response to a field in r²SCAN", "program": "dft", "known_error": "In our tests on six simple semiconductors and halides, the electrons' coupling lay within 20% of the value that follows from measurements in five (listed by Devreese, arXiv:cond-mat/0004497) and was half of it in CuCl (whose measured phonon we took from memory), and holes, edges of d or f bands and compounds of Pb, Bi or Po weren't tested."}, "notes": ["Spin–orbit coupling is left out. Where an edge is made of the levels of Bi or Te, other than s levels, it can change that carrier's mass severalfold, and the other values change with the mass.", "Masses are in electron masses, at the polar phonons' energy from each band edge, and α is the Fröhlich coupling. The model leaves out short-range forces, which can trap a carrier whatever its α.", "Here k is in the reciprocal vectors of the cell that is given.", "The remaining notes are on the crystal's structure and ground state.", "The ground state's two gaps alone don't show whether spin–orbit coupling has inverted the bands.", "Without spin–orbit coupling, the gap in r²SCAN+rVV10 of a compound of Pb, Bi or Po can be far wider than the real one, as it is in PbTe and Bi₂Te₃.", "With spin–orbit coupling a gap in r²SCAN+rVV10 is usually too narrow, unless the bands are inverted, so it needn't be nearer the real one than the gap without."], "caution": "Some of these results are doubtful; see the notes after them.", "values": {"electron_frohlich_coupling": null, "electron_polaron_binding_meV": null, "electron_polaron_mass_m_e": null, "hole_frohlich_coupling": 0.732, "hole_polaron_binding_meV": 13, "hole_polaron_mass_m_e": 0.44, "mean_longitudinal_polar_phonon_meV": 17}, "structure": {"cell": {"a": 4.347, "c": 41.814}, "sites": [["Bi", "6c", 0, 0, 0.4224], ["Mg", "3a", 0, 0, 0], ["Te", "6c", 0, 0, 0.1301], ["Te", "6c", 0, 0, 0.2947]], "relaxed_in": "r²SCAN+rVV10", "starting_structure": "a calculated one, made by putting other elements into a structure from the Materials Project or the Crystallography Open Database and relaxing it with the learned potential PET-OMat"}, "ground_state": {"method": "r²SCAN+rVV10", "program": "dft", "energy_above_hull_meV_per_atom": 9, "magnetic_order": "none"}, "notes_on_the_results": {"notes": ["ε∞ is 15.91 and ε₀ is 48.5, and 1/ε∞ − 1/ε₀, as a mean over directions, is 0.0407. The longitudinal polar modes that screen most lie between 9 and 28 meV. One mean stands for them only roughly.", "Electrons, at Γ: the conductivity mass is 0.16, and α uses ⟨√m⟩² = 0.18. Summed over the polar modes, α is 0.49, and with a mean phonon of 17 meV the length √(ħ/2mω) is 35.2 Å. The polaron is bound by 8.4 meV, and its mass is 0.18. With the band's anisotropy, the coupling is taken to add to the polaron's mass as α = 0.58 would in a round band. By direction and band, the masses run from about 0.12 to 0.58 or more, so one mass stands for them only roughly. None of these numbers for the electrons counts as a value, since in r²SCAN+rVV10 another valley at a point near k = (0.46, 0, 0), or a flat stretch of the band, lies within 0.05 eV of their edge, and the model leaves that out.", "Holes, at Γ: the conductivity mass is 0.39, and α uses ⟨√m⟩² = 0.39. Summed over the polar modes, α is 0.73, and with a mean phonon of 17 meV the length √(ħ/2mω) is 24.1 Å. The polaron is bound by 12.5 meV, and its mass is 0.44.", "With so narrow a calculated gap, ε∞ and a light band's mass can be far off, and the polarons' values with them.", "Spin–orbit coupling more than halves the gap in r²SCAN+rVV10, so these values, which leave it out, may be far off."]}, "run_times": {"this_property": ["r²SCAN+rVV10 finite-difference Γ-point phonons with their ground state (7 atoms, 98 k-points): 24 s on 16 vCPUs (AMD EPYC).", "r²SCAN DFPT permittivity and Born charges with their ground state (7 atoms, 98 k-points, 392-point k-mesh for the density and further k-points of its own for the field's response): 47 s on 16 vCPUs (AMD EPYC).", "r²SCAN+rVV10 single point with band energies, 3 runs (7 atoms, 49 k-points): from 7 s (bands at 11 k-points) to 14 s (bands at 56 k-points) on 4 vCPUs, summing to 31 s.", "Together these used 21 vCPU-minutes."]}}